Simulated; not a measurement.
{"formula": "Au2SiTe4", "space_group": "I-42m", "property": "Mössbauer parameters", "of": {"nucleus": "197Au"}, "method": {"name": "r²SCAN+rVV10", "program": "dft", "known_error": "Those of linear gold(I) were 11 to 38% too small, and those of square-planar gold(III) up to 1.9 mm/s off, most of all where the measured one is near zero."}, "notes": ["Spin–orbit coupling is left out, which can move the gradients at and beside Au and Te. In our tests it moved some heavy elements' by next to nothing, and Bi's in Bi₂Se₃ by over half."], "values": {"sites": {"Au": {"isomer_shift_mm_per_s": null, "quadrupole_splitting_mm_per_s": -0.75, "Vzz_1e21_V_per_m2": -7.08, "asymmetry": 0, "Vzz_axis": "along c"}}}, "structure": {"cell": {"a": 5.834, "c": 12.076}, "sites": [["Au", "4d", 0, 0.5, 0.25], ["Si", "2a", 0, 0, 0], ["Te", "8i", 0.2358, 0.2358, 0.3926]], "relaxed_in": "r²SCAN+rVV10", "starting_structure": "a calculated one from the Alexandria database"}, "ground_state": {"method": "r²SCAN+rVV10", "program": "dft", "energy_above_hull_meV_per_atom": 104, "magnetic_order": "none"}, "notes_on_the_results": {"notes": ["The parameters are for atoms at rest. Velocities are for the γ ray of 77.3 keV. The splitting has the sign of eQVzz, for the ground level's tabulated quadrupole moment Q of +547 mb (Stone, IAEA, INDC(NDS)-0833, 2021).", "At Au the isomer shift comes out as +0.91 mm/s.", "By Löwdin's projections in the DFT code, Au's d orbitals hold 9.69 electrons, and dxy + dx²−y² − (dxz + dyz)/2 − dz² is +0.06, with z along the axis of Vzz. These counts move charge from anions to cations, so they compare only between sites with like neighbours, and to about 0.03 electron. A positive imbalance makes Vzz more positive, but uneven p orbitals, which aren't counted, often outweigh it.", "The isomer shift is against a source in Pt, from the density at the nucleus by a straight line that is fitted to the measured shifts of 12 sites. It misses those by nearly a fifth of their range, so the shift isn't given as a value."]}, "run_times": {"this_property": ["r²SCAN+rVV10 single point with electric field gradients (7 atoms, 2,025 k-points): 2.5 min on 4 vCPUs (Intel Xeon).", "r²SCAN+rVV10 single point with electric field gradients on a coarser k-mesh as a check (7 atoms, 972 k-points): 60 s on 4 vCPUs (Intel Xeon).", "r²SCAN+rVV10 single point (7 atoms, 432 k-points): 16 s on 4 vCPUs (AMD EPYC).", "Together these used 15 vCPU-minutes."]}}